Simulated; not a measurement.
{"material": "amorphous SiO₂/largely crystalline HfO₂ with an oxide layer of Ho, at 3.6×10¹⁴ cations/cm²", "family": "thinner and thicker dipole layers between amorphous silica and largely crystalline hafnia", "design": {"dopant": "Ho", "codopant": null, "share": 50, "cations": 4}, "added_cations_1e14_per_cm2": {"Ho": 3.63}, "method": "Learned potentials made this structure. NEP89 quenched the two films, and PET-MAD relaxed them, and then, with every mass set to 25 u, melted the middle of the stack at 5000 K, held it at 3200 K for 4.5 ps, cooled it to 1400 K in 9 ps and then to 100 K, and relaxed it. r²SCAN in our DFT code at 500 eV (PAW, Γ point, dipole correction) then relaxed it for up to 12 steps, towards 0.12 eV/Å. Atoms tagged 0 stayed where the potentials put them, and those tagged 2 moved as one body. The undoped stacks' and crystalline oxides' values were calculated beforehand in our DFT code, with the same PAW files. A threshold shift is the vacuum step of a blank, which is the same stack with a layer of HfO₂, less this stack's. The learned potential is poor for open 4f shells, so it melted Y in place of Ho, and only the DFT relaxation tells the two apart. There Ho is trivalent, with its 4f electrons held in the core, so their levels are left out of the gap. The blank's layer has as many cations as this one. What HSE06 adds to the blank is taken from a blank with eight. No cell was tested for whether bonds still join the silica to the hafnia.", "check_against_measurements": "At this dose the method failed its check. With La, Al and Y, mean shifts from the blank were 0.165 V off, where predicting no shift gives 0.166, though the three came out in the measured order. From the stack with no layer, which wasn't the check's zero, they were 0.05 V off. The measured values were interpolated or scaled from other doses, and the other elements and quantities are unchecked at this one. No measured shift was compared for Ho.", "limits": "There is no silicon channel, gate metal or fixed charge, and the layer was put at the interface by hand. The potentials have no explicit long-range electrostatics. PET-MAD's energies favour large dipoles more than r²SCAN's do, so it probably exaggerates differences between layers. The slab's free faces can set its gap. The melt's height is fixed by an assumed volume for each oxide, which the added thickness mostly repeats.", "note": "This is one small glass. Its step scatters from glass to glass by 0.6 to 1.2 V, depending on the layer, so only the mean of many is a prediction. A state's shares are as our DFT code divides it among the atoms, and another division would give other shares.", "caution": "Some of these results are doubtful; see the notes after them.", "zero_of_the_shifts": "The blank only adds HfO₂ to HfO₂, which should shift nothing, yet its vacuum step lies 0.21 ± 0.05 V from that of the stack with no layer, for an unknown cause. So the zero of these shifts is unsure by about that much, and those from the blank were mostly more negative than the measured ones. This layer's mean shift is negative from the blank and positive from the stack with no layer, so the calculation doesn't show which way it moves a threshold.", "threshold_shift_of_all_cells_V": {"mean": -0.063, "standard_error": 0.062, "cells": 128, "mean_from_the_stack_with_no_layer": 0.15}, "r2SCAN": {"vacuum_step_hafnia_less_silica_eV": -0.634, "slab_gap_eV": 3.926, "highest_filled_state_shares": {"Si": 0.0, "O": 0.96, "Hf": 0.04, "Ho": 0.0}, "lowest_empty_state_shares": {"Si": 0.02, "O": 0.5, "Hf": 0.42, "Ho": 0.06}, "threshold_shift_V": -0.297, "largest_force_left_eV_per_angstrom": 0.092, "dopants": {"Ho": {"effective_coordination_number": 3.92, "oxygen_bond_angstrom": 2.166, "share_of_its_oxygens_on_Si": 0.31, "share_of_its_oxygens_on_Hf": 0.81}}, "Si_O_Si_bridges": 40, "oxygens_on_one_Si": 16, "O_O_bonds": 0}, "structure_from_the_learned_potentials": {"cell_angstrom": [10.5, 10.5, 28.0], "elements": "Si O Si O O Si Si O Si O O O O Si O Si O O O O Si O Si O O Si Si Si O O O O Si O O Si O O O Si O O O Si O Si O O O O O O O Si Si O O O O O O O Si Si Si O Si O O Si O O O Hf O O O Hf Hf O Hf O O O O O O O O O O Hf O O O Hf O O O Hf O O O O O Hf O O O Hf O Hf O Hf Hf O Hf O O O O O Hf Hf O Hf Hf O O O Hf O Hf Hf O O Hf O O O Hf O Hf Hf Ho Ho O O O O O Ho Ho O", "tags": "0000110001101111111110100001111010101101010011010100110011100000000011001221112122121221222111111121221122212212212212111222111122122112212221111111111111", "positions_angstrom": [[4.75, 7.036, 8.769], [2.42, 5.132, 6.023], [0.911, 1.338, 6.288], [9.968, 1.146, 5.519], [8.387, 0.573, 12.202], [7.459, 5.76, 9.516], [4.015, 5.354, 6.401], [6.361, 6.863, 8.979], [9.177, 10.267, 5.952], [9.985, 8.148, 9.426], [6.37, 1.412, 13.719], [8.077, 5.046, 8.122], [2.8, 4.665, 12.802], [7.887, 1.753, 13.252], [6.831, 4.789, 10.67], [2.009, 7.786, 13.604], [3.117, 3.886, 10.192], [3.045, 7.559, 14.861], [4.26, 1.05, 9.069], [2.027, 8.777, 9.826], [1.901, 4.753, 9.611], [4.184, 5.686, 8.01], [3.34, 8.523, 10.802], [8.884, 2.545, 8.234], [4.571, 6.675, 5.613], [6.017, 2.934, 6.376], [1.333, 4.062, 6.617], [7.534, 5.598, 15.054], [2.93, 8.266, 12.339], [7.469, 8.854, 10.496], [4.39, 9.735, 10.916], [9.097, 10.41, 7.592], [1.223, 4.981, 12.568], [2.568, 8.235, 5.632], [7.857, 3.159, 12.45], [8.727, 3.839, 7.261], [9.708, 8.968, 11.716], [6.648, 1.043, 10.133], [7.56, 3.459, 6.171], [8.884, 8.095, 10.581], [10.188, 4.301, 6.624], [6.865, 5.255, 13.574], [1.618, 2.688, 5.782], [0.97, 7.788, 8.985], [1.579, 6.29, 9.126], [9.836, 0.087, 11.525], [4.386, 8.223, 7.709], [0.758, 0.66, 12.038], [6.209, 0.022, 7.628], [9.799, 0.68, 9.999], [0.701, 8.116, 7.45], [10.209, 9.089, 5.432], [0.879, 4.739, 10.969], [3.797, 3.418, 12.92], [6.171, 10.5, 5.998], [0.667, 1.459, 7.888], [8.541, 6.512, 10.5], [5.222, 3.681, 12.233], [4.082, 7.209, 10.214], [5.818, 1.536, 5.537], [7.659, 10.104, 5.422], [1.819, 3.884, 8.138], [4.148, 8.184, 6.086], [5.887, 1.155, 8.738], [1.2, 8.951, 6.146], [4.926, 4.071, 5.984], [9.696, 1.158, 8.478], [5.078, 9.391, 5.497], [0.36, 4.03, 13.539], [6.712, 4.288, 12.218], [1.77, 10.483, 6.158], [5.759, 2.565, 7.947], [6.636, 9.438, 16.581], [4.318, 2.477, 22.154], [0.318, 9.481, 20.565], [6.822, 4.116, 18.879], [3.752, 2.155, 16.864], [2.428, 7.741, 17.027], [6.984, 7.727, 21.051], [1.286, 6.078, 16.753], [4.321, 5.976, 22.152], [3.175, 0.728, 22.575], [1.676, 7.524, 18.898], [5.617, 7.726, 22.523], [1.186, 9.134, 13.95], [0.32, 5.979, 20.565], [5.569, 9.48, 20.567], [9.303, 2.206, 17.079], [0.366, 4.227, 22.52], [8.094, 2.477, 20.762], [8.097, 5.978, 20.76], [10.332, 2.925, 15.096], [6.377, 7.681, 18.842], [7.898, 7.158, 15.09], [4.07, 6.411, 17.251], [5.606, 5.818, 18.363], [1.087, 3.252, 16.629], [1.448, 9.448, 16.732], [8.425, 4.228, 22.573], [0.16, 6.133, 18.462], [5.566, 2.479, 20.566], [3.177, 7.728, 22.574], [3.863, 0.191, 14.899], [3.193, 1.948, 12.449], [0.315, 2.476, 20.562], [9.57, 2.476, 22.15], [3.174, 4.228, 22.578], [4.362, 4.158, 18.541], [5.616, 4.226, 22.523], [9.573, 9.476, 22.153], [8.697, 4.457, 15.429], [9.57, 5.976, 22.15], [0.368, 0.728, 22.522], [7.955, 3.679, 17.243], [1.733, 4.228, 21.049], [2.847, 9.478, 20.763], [2.711, 0.385, 17.308], [5.569, 5.977, 20.566], [9.318, 7.407, 17.845], [1.477, 1.086, 18.697], [4.014, 9.142, 17.216], [8.427, 0.729, 22.578], [4.32, 9.478, 22.152], [6.983, 0.728, 21.052], [4.11, 3.357, 14.54], [2.067, 0.401, 13.607], [5.677, 9.581, 18.427], [6.332, 2.408, 16.723], [2.844, 2.478, 20.764], [2.848, 5.976, 20.763], [5.221, 2.307, 18.518], [5.617, 0.729, 22.524], [1.733, 0.727, 21.048], [6.306, 10.025, 11.504], [6.047, 9.171, 13.248], [8.095, 9.478, 20.769], [1.735, 7.728, 21.049], [6.72, 0.764, 18.918], [8.426, 7.725, 22.577], [0.368, 7.729, 22.521], [6.983, 4.228, 21.049], [1.547, 4.295, 18.917], [5.074, 1.816, 15.236], [0.283, 2.736, 18.421], [5.115, 8.71, 15.034], [2.763, 1.792, 10.13], [9.461, 4.425, 18.393], [1.098, 6.538, 13.089], [4.187, 0.562, 18.751], [8.915, 1.682, 14.455], [6.641, 5.315, 16.467], [8.672, 8.654, 16.381], [2.865, 4.422, 17.006], [1.201, 1.436, 14.88]]}, "structure_after_r2SCAN": {"cell_angstrom": [10.5, 10.5, 28.0], "elements": "Si O Si O O Si Si O Si O O O O Si O Si O O O O Si O Si O O Si Si Si O O O O Si O O Si O O O Si O O O Si O Si O O O O O O O Si Si O O O O O O O Si Si Si O Si O O Si O O O Hf O O O Hf Hf O Hf O O O O O O O O O O Hf O O O Hf O O O Hf O O O O O Hf O O O Hf O Hf O Hf Hf O Hf O O O O O Hf Hf O Hf Hf O O O Hf O Hf Hf O O Hf O O O Hf O Hf Hf Ho Ho O O O O O Ho Ho O", "tags": "0000110001101111111110100001111010101101010011010100110011100000000011001221112122121221222111111121221122212212212212111222111122122112212221111111111111", "positions_angstrom": [[4.75, 7.036, 8.769], [2.42, 5.132, 6.023], [0.911, 1.338, 6.288], [9.968, 1.146, 5.519], [8.386, 0.433, 12.081], [7.429, 5.729, 9.486], [4.015, 5.354, 6.401], [6.361, 6.863, 8.979], [9.177, 10.267, 5.952], [9.952, 8.012, 9.404], [6.252, 1.137, 13.29], [8.077, 5.046, 8.122], [2.726, 4.606, 12.69], [7.797, 1.622, 13.036], [6.756, 4.684, 10.518], [1.838, 7.642, 13.438], [3.123, 3.851, 10.161], [2.953, 7.38, 14.599], [4.257, 1.05, 9.042], [2.005, 8.839, 9.741], [1.916, 4.736, 9.575], [4.184, 5.686, 8.01], [3.294, 8.586, 10.74], [8.884, 2.545, 8.234], [4.571, 6.675, 5.613], [6.017, 2.934, 6.376], [1.333, 4.062, 6.617], [7.61, 5.445, 14.782], [2.724, 8.327, 12.226], [7.454, 8.854, 10.468], [4.29, 9.82, 10.95], [9.097, 10.41, 7.592], [1.139, 4.834, 12.416], [2.568, 8.235, 5.632], [7.777, 3.026, 12.258], [8.727, 3.839, 7.261], [9.711, 8.855, 11.667], [6.65, 1.022, 10.118], [7.56, 3.459, 6.171], [8.827, 8.028, 10.55], [10.188, 4.301, 6.624], [6.818, 5.126, 13.368], [1.618, 2.688, 5.782], [0.97, 7.788, 8.985], [1.638, 6.307, 9.158], [9.831, -0.038, 11.441], [4.386, 8.223, 7.709], [0.75, 0.529, 11.943], [6.209, 0.022, 7.628], [9.806, 0.624, 9.96], [0.701, 8.116, 7.45], [10.209, 9.089, 5.432], [0.808, 4.607, 10.82], [3.716, 3.342, 12.746], [6.171, 10.5, 5.998], [0.667, 1.459, 7.888], [8.46, 6.451, 10.534], [5.146, 3.564, 12.056], [4.08, 7.277, 10.205], [5.818, 1.536, 5.537], [7.659, 10.104, 5.422], [1.819, 3.884, 8.138], [4.148, 8.184, 6.086], [5.887, 1.155, 8.738], [1.2, 8.951, 6.146], [4.926, 4.071, 5.984], [9.696, 1.158, 8.478], [5.078, 9.391, 5.497], [0.318, 3.789, 13.307], [6.636, 4.162, 12.041], [1.77, 10.483, 6.158], [5.759, 2.565, 7.947], [6.646, 9.154, 16.25], [4.279, 2.284, 21.795], [0.278, 9.288, 20.206], [6.782, 3.899, 18.523], [3.712, 1.944, 16.524], [2.409, 7.528, 16.746], [6.945, 7.534, 20.692], [1.276, 5.872, 16.419], [4.281, 5.783, 21.794], [3.136, 0.535, 22.216], [1.644, 7.3, 18.572], [5.578, 7.533, 22.164], [0.967, 8.934, 13.858], [0.281, 5.786, 20.206], [5.529, 9.287, 20.208], [9.298, 2.005, 16.785], [0.326, 4.034, 22.161], [8.055, 2.284, 20.403], [8.057, 5.785, 20.401], [10.303, 2.661, 14.852], [6.353, 7.484, 18.51], [8.107, 6.958, 14.738], [4.089, 6.226, 16.865], [5.597, 5.632, 18.013], [1.073, 3.085, 16.299], [1.426, 9.23, 16.478], [8.385, 4.035, 22.214], [0.122, 5.924, 18.106], [5.526, 2.286, 20.208], [3.137, 7.535, 22.216], [3.842, -0.049, 14.632], [3.103, 1.873, 12.317], [0.276, 2.283, 20.204], [9.53, 2.283, 21.791], [3.134, 4.035, 22.219], [4.342, 3.972, 18.151], [5.576, 4.034, 22.164], [9.533, 9.284, 21.794], [8.714, 4.251, 15.133], [9.53, 5.783, 21.791], [0.329, 0.536, 22.163], [7.937, 3.472, 16.913], [1.694, 4.035, 20.69], [2.807, 9.286, 20.404], [2.684, 0.176, 16.998], [5.529, 5.784, 20.207], [9.313, 7.22, 17.475], [1.459, 0.9, 18.366], [4.002, 8.932, 16.924], [8.387, 0.536, 22.219], [4.281, 9.285, 21.793], [6.944, 0.535, 20.693], [4.079, 3.263, 14.357], [2.035, 0.109, 13.445], [5.682, 9.389, 18.085], [6.298, 2.221, 16.332], [2.804, 2.286, 20.406], [2.808, 5.784, 20.404], [5.191, 2.121, 18.171], [5.577, 0.536, 22.166], [1.693, 0.534, 20.689], [6.259, 10.009, 11.524], [5.999, 8.875, 13.082], [8.056, 9.285, 20.41], [1.695, 7.535, 20.69], [6.703, 0.59, 18.544], [8.386, 7.532, 22.218], [0.328, 7.536, 22.162], [6.943, 4.035, 20.69], [1.538, 4.106, 18.56], [4.995, 1.632, 14.925], [0.276, 2.552, 18.102], [5.048, 8.428, 14.844], [2.713, 1.762, 10.044], [9.427, 4.23, 18.06], [0.956, 6.395, 12.886], [4.176, 0.376, 18.414], [8.721, 1.547, 14.311], [6.705, 5.201, 16.178], [8.741, 8.485, 15.999], [2.855, 4.237, 16.634], [1.15, 1.122, 14.735]]}, "notes_on_the_results": {"known_limit": "Where our DFT code holds a lanthanide's 4f shell in the core, it uses pslibrary's PAW files with an added f projector. That projector was set by agreement with VASP, so a repeat in VASP isn't wholly independent. "}, "run_times": ["melt and quench of 2 cells with the learned potential PET-MAD, 64 runs (154 atoms): 1,901 to 5,498 s each on 4 vCPUs (AMD EPYC, Intel Xeon).", "r²SCAN relaxation in our DFT code, 128 runs (154 atoms): 103 to 530 s each on 16 vCPUs (AMD EPYC, Intel Xeon).", "HSE06 single point in our DFT code, 4 runs (154 atoms): 610 to 1,066 s each on 16 vCPUs (AMD EPYC, Intel Xeon)."]}